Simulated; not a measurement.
{"formula": "RbFeMo2O8", "space_group": "P-3m1", "property": "the optical frequencies, with the atoms that move in each", "method": {"name": "lattice dynamics at Γ, starting from the crystal as relaxed in vdW-DF-cx", "program": "VASP 6.6.1", "run_in": "vdW-DF-cx", "as_run": ["VASP calculated the vibrations at Γ from displacements in vdW-DF-cx, for the relaxed crystal, in its magnetic order and averaged over that order's domains."], "in_general": "The harmonic frequencies at the zone centre of the primitive cell are calculated in the ground state's own method and magnetic order, for a metal or an insulator. They leave out the longitudinal shift, anharmonicity and the rest of the zone, so they can't show that a crystal is stable. Against 15 or more crystals' measurements, r²SCAN's and HSE06's highest frequency was typically 2 or 3% off, more if soft. Our DFT code gives the force constants, or VASP the forces on displaced atoms, from which our own scripts take them. The scripts impose the crystal's symmetry and the acoustic sum rule, and find the modes."}, "caution": "Some of these results are doubtful; see the notes after them.", "structure": {"cell": {"a": 5.714, "c": 7.393}, "sites": [["Rb", "1a", 0, 0, 0], ["Fe", "1b", 0, 0, 0.5], ["Mo", "2d", "1/3", "2/3", 0.2653], ["O", "2d", "1/3", "2/3", 0.0311], ["O", "6i", 0.1618, 0.8382, 0.3405]], "relaxed_in": "vdW-DF-cx", "starting_structure": "a calculated one from the Materials Project"}, "values": {"lowest_optical_vibration_at_Γ_in_cm⁻¹": -43, "highest_vibration_at_Γ_without_the_longitudinal_shift_in_cm⁻¹": 936}, "notes_on_the_results": {"notes": ["VASP calculated the vibrations at Γ from displacements in vdW-DF-cx, for the relaxed crystal, in its magnetic order and averaged over that order's domains.", "Optical vibrations at Γ in cm⁻¹, each with the element that has the largest share of its kinetic energy: 43i (100% O), 60 (×2, 72% O), 62 (×2, 78% Rb), 109 (80% Rb), 121 (100% O), 142 (×2, 71% O), 142 (×2, 93% O), 151 (77% Mo), 208 (×2, 77% Fe), 250 (57% Fe), 283 (×2, 96% O), 324 (×2, 91% O), 333 (×2, 88% O), 342 (65% O), 350 (×2, 75% O), 353 (96% O), 733 (×2, 78% O), 762 (×2, 79% O), 854 (83% O), 919 (81% O), 934 (97% O), 936 (100% O). In a polar crystal these are the transverse frequencies.", "An imaginary frequency means that in vdW-DF-cx the crystal would distort along that vibration. Moving the atoms along the vibration at 43i cm⁻¹ would lower the space group to P-3.", "By site, the lowest vibration's kinetic energy is 100% O2.", "With an imaginary vibration, no element's frequency in step with its copies is given, nor the root mean square of all."], "on_the_method": {"caveats": ["An imaginary frequency means that in vdW-DF-cx the crystal would distort along that vibration."]}}, "run_times": {"this_calculation": ["VASP, vdW-DF-cx forces in one displaced cell for Γ phonons, 22 runs (24 atoms, 60 k-points, spin-polarised): 15 to 40 min each on 16 vCPUs (AMD EPYC), summing to 8.9 h."]}}